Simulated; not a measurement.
{"formula": "Ag2Cu2TiS4", "space_group": "I-42m", "property": "Seebeck coefficient against doping and temperature", "of": {"carriers": "holes"}, "method": {"name": "Boltzmann equation at a constant relaxation time, on HSE06's bands with spin–orbit coupling, as our own script fitted them to its levels and r²SCAN's", "program": "The DFT code and BoltzTraP2 26.3.1", "known_error": "In our only tests with gaps over 1 eV in r²SCAN, on three oxides and TiCoSb, whose gaps reach 2.2 eV, it fell short of all 14 measured coefficients, typically by a third."}, "notes": ["BoltzTraP2 interpolated the bands from 162 k-points that symmetry leaves distinct, and misses further points near the edges by about 2 meV.", "Each mass is that of one parabolic band with as many holes and the same conductivity or Seebeck coefficient.", "The values without an axis are for grains of all orientations side by side.", "While one sign of carrier conducts, the coefficient depends on how the relaxation time changes with energy, and not on its length. The second set of values has scattering in proportion to the density of states, which in doped crystals missed measurements by more, nearly always falling short, and sometimes had the wrong sign.", "Doping only moves the Fermi level in the static crystal's bands, which is crude at 10²¹ per cm³. Phonon drag and polarons are left out, and whether the crystal can be so doped or so heated isn't calculated.", "The remaining notes are on the crystal's structure and ground state.", "r²SCAN puts Cu's and Ag's filled d levels too high, so such a compound's gap is typically 0.6 to 1.1 eV too narrow, and can close."], "caution": "Some of these results are doubtful; see the notes after them.", "structure": {"cell": {"a": 5.528, "c": 11.691}, "sites": [["Ag", "4e", 0, 0, 0.2545], ["Cu", "4c", 0, 0.5, 0], ["Ti", "2a", 0, 0, 0], ["S", "8i", 0.2453, 0.2453, 0.107]], "relaxed_in": "r²SCAN", "starting_structure": "a calculated one, made by putting other elements into a structure from the Materials Project or the Crystallography Open Database and relaxing it with the learned potential PET-OMat"}, "values": {"net_doping_per_cm3": [1e+18, 1e+19, 1e+20, 1e+21], "seebeck_coefficient_microvolt_per_K": {"300 K": [606, 409, 219, 91], "600 K": [714, 516, 321, 147], "900 K": [770, 572, 375, 187]}, "seebeck_coefficient_with_scattering_by_density_of_states_microvolt_per_K": {"300 K": [547, 350, 161, 6], "600 K": [636, 438, 243, 70], "900 K": [698, 499, 302, 120]}, "seebeck_coefficient_by_axis_microvolt_per_K": {"a": {"300 K": [611, 414, 225, 107], "600 K": [734, 536, 341, 169], "900 K": [792, 593, 396, 207]}, "c": {"300 K": [602, 404, 213, 72], "600 K": [692, 494, 298, 115], "900 K": [739, 541, 343, 151]}}, "conductivity_over_relaxation_time_1e18_per_ohm_m_s": {"300 K": [0.022, 0.22, 2.2, 17], "600 K": [0.017, 0.17, 1.7, 14], "900 K": [0.013, 0.13, 1.3, 11]}, "conductivity_over_relaxation_time_by_axis_1e18_per_ohm_m_s": {"a": {"300 K": [0.017, 0.17, 1.6, 14], "600 K": [0.014, 0.14, 1.4, 12], "900 K": [0.012, 0.12, 1.2, 11]}, "c": {"300 K": [0.034, 0.34, 3.3, 24], "600 K": [0.023, 0.23, 2.2, 17], "900 K": [0.016, 0.16, 1.5, 12]}}, "fermi_level_below_the_valence_band_top_eV": {"300 K": [-0.12, -0.06, 0.01, 0.12], "600 K": [-0.3, -0.18, -0.06, 0.09], "900 K": [-0.52, -0.34, -0.16, 0.04]}, "conductivity_mass_in_electron_masses": {"300 K": [1.3, 1.3, 1.3, 1.6], "600 K": [1.7, 1.7, 1.7, 2.1], "900 K": [2.2, 2.2, 2.2, 2.5]}, "seebeck_mass_in_electron_masses": {"300 K": [2.4, 2.4, 2.4, 3.2], "600 K": [2.8, 2.8, 2.8, 3.0], "900 K": [2.8, 2.8, 2.9, 2.9]}, "highest_power_factor_over_relaxation_time_1e10_W_per_m_K2_s": {"300 K": 14, "600 K": 30, "900 K": 39}, "doping_at_that_power_factor_per_cm3": {"300 K": 1e+21, "600 K": 8e+20, "900 K": 1e+21}, "seebeck_coefficient_at_that_power_factor_microvolt_per_K": {"300 K": 91, "600 K": 163, "900 K": 187}, "with_a_coefficient_of_at_least_100_microvolt_per_K": {"highest_power_factor_over_relaxation_time_1e10_W_per_m_K2_s": {"300 K": 14}, "doping_at_that_power_factor_per_cm3": {"300 K": 8e+20}, "seebeck_coefficient_at_that_power_factor_microvolt_per_K": {"300 K": 100}}, "gap_of_these_bands_eV": 2.48}, "ground_state": {"method": "r²SCAN", "program": "dft", "energy_above_hull_meV_per_atom": 0, "magnetic_order": "none"}, "notes_on_the_results": {"notes": ["The bands are r²SCAN's, corrected by a fit to HSE06's own levels at 48 k-points. Near the edges the fit misses a point that is left out of it by about 13 meV, on average.", "The bands have a gap of 2.48 eV, against a gap of 1.74 eV in r²SCAN with spin–orbit coupling.", "Within 0.3 eV of their top, the valence bands have maxima at the zone-boundary point k = (0.5, 0.5, 0) (2 valleys), at a point near k = (0.46, 0, 0.01) (4 valleys, in one spin–orbit branch, 0.13 eV lower) and at the zone-boundary point k = (0.5, 0.5, 0) (2 valleys, 0.22 eV lower). Here k is in the reciprocal axes of the conventional cell. Valleys with a barrier of under 15 meV between them count as one. Where the coupling parts the spins, a valley that is named for a point may lie beside it.", "The highest power factor is sought among the dopings of 10¹⁷ to 10²¹ per cm³ that give the coefficient the carriers' own sign, and leave the Fermi level within 0.5 eV of the gap. At 300 and 900 K it is still rising at one of those limits. At 300 K its coefficient is under 100 μV/K in size, so the carriers' own conduction of heat would leave a poor thermoelectric."]}, "run_times": {"this_property": ["r²SCAN+SOC single point with band energies, 5 runs (9 atoms, 75 k-points): from 9 s (bands at 27 k-points) to 33 s (bands at 123 k-points) on 16 vCPUs (AMD EPYC), summing to 71 s.", "r²SCAN+SOC single point with band energies (9 atoms, 75 k-points, bands at 6 k-points): 16 s on 4 vCPUs (Intel Xeon).", "Gaussian-process model of a hybrid's correction to the bands, 4 runs: 1 to 3 s each on 4 vCPUs (AMD EPYC), summing to 7 s.", "HSE06+SOC single point with band energies, 3 runs (9 atoms, 3×3×3 k-mesh, light settings): from 72 s (bands at 12 k-points) to 2.0 min (bands at 18 k-points) on 16 vCPUs (AMD EPYC), summing to 4.6 min.", "BoltzTraP2, band interpolation and Boltzmann transport (9 atoms, 20 bands, 162 irreducible k-points): 9 s on 4 vCPUs (AMD EPYC).", "BoltzTraP2, band interpolation and search for valleys (9 atoms, 20 bands, 162 irreducible k-points): 3 s on 4 vCPUs (AMD EPYC).", "Together these used 95 vCPU-minutes."]}}